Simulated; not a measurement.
{"material": "amorphous Al₇₈Ti₂₂ oxide", "nominal_atomic_percent": {"Al": 29.89, "O": 61.69, "Ti": 8.43}, "how_its_cells_were_made": "The learned potential PET-MAD-S 1.6 cooled 6 melts of about 100 atoms (starting temperature 2800 to 3800 K) at 62 to 84 K/ps, with its pressure corrected to DFT's, to 45% of their starting temperature, and then to 300 K in a few ps. VASP, in r²SCAN+rVV10 without spin, then relaxed each glass's atoms and volume at 0 K. Springs kept the hot anions from pairing. So fast a quench leaves more disorder than a real glass has, and the composition may really crystallise or unmix.", "cells": 6, "density": {"method": "The volume that VASP's r²SCAN+rVV10 gave after the learned potential's quench.", "known_error": "It was 4% from the measured density (root mean square) in 45 oxide glasses and dense films.", "g_per_cm3": 3.35}, "thermal_conductivity": {"method": "Calculated by the harmonic theory of Allen and Feldman, in r²SCAN+rVV10 without spin, by our plane-wave PAW DFT code. That relaxed each cell's atoms again at its volume, to 0.003 eV/Å, and found its force constants by perturbation theory, at 500 eV and Γ. They were interpolated to 4×4×4 wavevectors, with the long-ranged forces of the Born charges. A mode's diffusivity sums its couplings to the others by the heat flux, and we gave that sum's delta function a Gaussian's standard deviation of 1.4 to 1.5 meV, which is four spacings of the lower half of the modes. The modes have Bose–Einstein statistics, and the structure is frozen at every temperature. Anharmonicity, the long free paths of sound waves, any electrons' heat and a film's interfaces are left out.", "known_error": "It usually reads low, and it failed its check on films. For about 55 bulk oxide glasses at room temperature, it gave a median 0.8 of the measured value, and 0.65 to 1.1 for eight in ten. About a quarter of those were measured as diffusivities, which we multiplied by our own heat capacities. For 19 oxide and nitride films the median was 0.8 too, but that range was 0.5 to 1.6, and it predicted the changes between one laboratory's films no better than assuming none. In–Zn and In–Ga–Zn oxides read 0.45 to 0.75, and no oxide of Hf or Zr could be checked. Other temperatures are nearly unchecked, and the cold values can be much lower still, as Si₃N₄'s was at 100 K.", "numerical_tests": "In tests on three to fourteen oxide cells each, other k-points, a higher cutoff or HSE06 moved the value at 300 K by under 2%. Twice the atoms moved Al₂O₃'s by 2%, and SiO₂'s by −1 ± 8%. VASP's force constants, with our own sum, agreed within 3% in two cells.", "at_300_k_w_per_m_k": 1.42, "its_standard_error_over_the_cells": 0.02, "by_cell_at_300_k_w_per_m_k": {"1": 1.52, "2": 1.43, "3": 1.37, "4": 1.44, "5": 1.39, "6": 1.37}, "thermal_diffusivity_at_300_k_mm2_per_s": 0.565, "by_temperature_w_per_m_k": {"100 K": 0.547, "150 K": 0.863, "200 K": 1.11, "250 K": 1.29, "300 K": 1.42, "400 K": 1.59, "500 K": 1.69, "600 K": 1.75}}, "minimum_thermal_conductivity": {"method": "Cahill and Pohl's formula, for comparison, with the speeds of sound from Voigt's averages of VASP's r²SCAN+rVV10 elastic constants. For those a learned potential proposed how the ions follow a strain.", "known_error": "For about 75 oxides and nitrides, the value at 300 K was a median 1.0 times the measured one, and 0.7 to 1.6 for eight in ten. Such cells' Young's moduli average about a fifth under the measured ones, so the speeds are probably a tenth low.", "longitudinal_and_transverse_speeds_km_per_s": [7.65, 4.09], "at_300_k_w_per_m_k": 1.4, "at_high_temperature_w_per_m_k": 1.8}, "thermodynamics": {"method": "Our harmonic sums over the same r²SCAN+rVV10 modes of our DFT code, at constant volume.", "known_error": "They weren't checked against measurements. They leave out anharmonicity, expansion, the glass transition and the configurational entropy.", "heat_capacity_j_per_g_k": {"100 K": 0.222, "150 K": 0.39, "200 K": 0.538, "250 K": 0.658, "300 K": 0.751, "400 K": 0.879, "500 K": 0.955, "600 K": 1.0}, "vibrational_entropy_at_300_k_j_per_k_and_mole_of_atoms": 13.9, "zero_point_energy_mev_per_atom": 87.3}, "vibrations": {"method": "Our sums over the same harmonic r²SCAN+rVV10 modes and Allen–Feldman diffusivities of our DFT code, with the cells pooled. A participation ratio is 1 where all atoms share a mode's energy equally.", "known_error": "They weren't checked against measurements. In four cells of various glasses, VASP's wavenumbers agreed within about 5 cm⁻¹ (root mean square). So small a cell describes the lowest band poorly, and overstates a localised mode's participation ratio.", "columns": ["per cent of the modes", "their mean diffusivity in mm²/s", "per cent of the conductivity at 300 K", "their mean participation ratio at Γ", "per cent of the infrared intensity at Γ, by the Born charges of every cell"], "by_wavenumber_per_cm": {"0 to 100": [2.6, 1.267, 8.8, 0.31, 0.4], "100 to 200": [11.3, 0.735, 21.2, 0.46, 2.8], "200 to 300": [15.2, 0.623, 22.5, 0.49, 5.7], "300 to 400": [15.1, 0.575, 18.5, 0.49, 11.8], "400 to 500": [12.9, 0.512, 12.2, 0.47, 14.0], "500 to 600": [12.3, 0.418, 8.0, 0.43, 20.8], "600 to 700": [10.5, 0.32, 4.3, 0.38, 18.6], "700 to 800": [9.0, 0.278, 2.5, 0.31, 14.3], "800 to 900": [7.3, 0.278, 1.6, 0.23, 7.5], "900 to 1000": [3.4, 0.222, 0.5, 0.11, 3.2], "1000 to 1100": [0.5, 0.12, 0.0, 0.03, 1.0]}}, "dielectric_response": {"method": "Perturbation theory in r²SCAN+rVV10 by our DFT code, on a shifted 2×2×2 mesh, with the ions' part from the harmonic modes at Γ. One soft mode can dominate that part in a cell, so these are medians over every cell.", "known_error": "These weren't themselves checked against measurements. In 356 oxide cells both constants were a median 2% above those of a method in VASP, whose static constant erred by about 25% against measured oxides. That one was 1.6 to 1.8 times too high for five of nine films with much La or Zr, and only 0.4 to 0.6 of the four highest measured constants, those of Nb₂O₅, SrTa₂O₆, LaLuO₃ and a bismuth borate.", "electronic_dielectric_constant": 3.41, "static_dielectric_constant": 12.3, "mean_born_charges_e": {"Al": 2.93, "O": -2.0, "Ti": 4.24}}, "run_times": ["r²SCAN+rVV10 relaxation, perturbation theory with a field and Allen–Feldman sums in our DFT code, 6 runs (99 to 102 atoms): 315 to 434 s each on 16 vCPUs (AMD EPYC)."]}